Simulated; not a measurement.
{"formula": "ZrFe4Zn8", "space_group": "I4/mmm", "property": "optical response and colour of a metal", "method": {"name": "r²SCAN", "program": "dft", "known_error": "In our tests on 21 metals, its reflectance near 633 nm missed the measured one by 4 percentage points in the median, but by 19 to 28 in copper, TiN and AuAl₂, and in an earlier test by 38 in VN."}, "notes": ["The spectrum is that of independent particles, without local fields or spin–orbit coupling. The free electrons' damping isn't calculated, but taken as 0.1 eV. The transitions between bands are smeared by 0.1 eV, and their lifetimes, which would smooth peaks and dips, are left out.", "A reflectance is a flat surface's at normal incidence, and the colour is that of its mirror reflection in daylight. They and ε are means over polarisations. The film is free-standing and has that mean ε, and the sunlight is AM1.5G. The sphere is far smaller than the wavelength, and a value for a range is a mean over photon energy.", "These are the figures of the magnetic order that is given, and can change much with that order. The plasma energy and colour can be far off if the moments are false.", "The lowest plasmon is taken as the first energy at which ε₁ rises through zero with an ε₂ under 2, or under 5 if that zero is sharp. The strongest peak of energy loss can lie far higher. Over 8 eV ε₁ often grazes zero, so the plasmon can be many eV wide, and another zero could have counted. Its energy hasn't been tested against measurement.", "The remaining notes are on the crystal's structure and ground state.", "r²SCAN puts the magnetic metals Cr, Fe and Co too low in energy beside many of their compounds, so one that has been made can seem unstable, most of all where that element is among its competing phases.", "r²SCAN can give a metal moments that are too large, or that the real one lacks, and can choose the wrong order."], "values": {"unscreened_plasma_energy_of_free_electrons_eV": 2.98, "polarisation_of_plasmon_and_onset": "none, as they are those of the mean ε", "lowest_plasmon_eV": 14.15, "interband_onset_eV": null, "reflectance_percent": {"450 nm": 54, "550 nm": 53, "633 nm": 54, "650 nm": 54}, "permittivity_at_633_nm": {"ε1": 1.4, "ε2": 21}, "interband_ε2": {"0.5 eV": 54, "0.75 eV": 44, "1 eV": 36, "1.25 eV": 30, "1.5 eV": 28, "2 eV": 20, "3 eV": 16, "5 eV": 11}, "colour_CIELAB": {"L*": 78, "a*": 0, "b*": -1, "C*": 1}, "sunlight_absorbed_by_an_opaque_piece_percent": 43, "daylight_through_a_10_nm_film_percent": 22, "width_of_hyperbolic_range_eV": 0.0, "absorption_of_a_small_sphere_in_water_um2_per_um3": {"400 to 700 nm": 14, "700 to 1350 nm": 4.8}, "mean_interband_ε2_from_800_to_2500_nm": 36}, "structure": {"cell": {"a": 8.56, "c": 5.004}, "sites": [["Zr", "2a", 0, 0, 0], ["Fe", "8f", 0.25, 0.25, 0.25], ["Zn", "8i", 0.3404, 0, 0], ["Zn", "8j", 0.2815, 0.5, 0]], "relaxed_in": "r²SCAN", "starting_structure": "a calculated one from the Alexandria database"}, "ground_state": {"method": "r²SCAN", "program": "dft", "energy_above_hull_meV_per_atom": 97, "magnetic_order": "antiferromagnetic"}, "notes_on_the_results": {"notes": ["The mean ε₁ first rises through zero at 0.68 eV, but with an ε₂ of 47 that is too damped to count as a plasmon. The lowest zero that is sharp, or has little loss, is the plasmon at 14.15 eV.", "The mean ε₂ of the transitions between bands is already over 1 at 0.3 eV, the lowest energy that is looked at, so no onset is given. A clear window, in which it stays under 1 just above the plasmon, is looked for only where the plasmon lies under 5 eV.", "At 633 nm, by axis, ε is −1.3 + 20i across c and 6.8 + 21i along c. Depending on the polarisation, it reflects 55% across c and 50% along c, a contrast of 5 points.", "The absorption of a small sphere of it in water has no strong, clear peak between 0.5 and 5 eV, but rises to 48 μm² per μm³ by 5 eV. The sphere's plasmon needs ε₁ near −3.5 and a small ε₂.", "From 1.57 eV to 2.76 eV, ε₁ is negative for one polarisation and positive for another, and that is the widest of several such stretches. But to count as hyperbolic it has to be larger in size than ε₂ in both, and no such range is 0.05 eV wide. Within that stretch it comes nearest at 1.80 eV, where ε is −2.8 + 24i across c and 6.7 + 20i along c."]}, "run_times": {"this_property": ["r²SCAN single point with independent-particle optics (13 atoms, 500 k-points, 250-point k-mesh for the optics, 171 bands, k·p interpolation between the k-points, spin-polarised): 97 s on 16 vCPUs (Intel Xeon)."]}}